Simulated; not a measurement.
{"formula": "La7Zr", "space_group": "Fm-3m", "property": "Bader charges", "method": {"name": "r²SCAN, with Bader's analysis of the density", "program": "our DFT code", "known_error": "In our tests on over 100 crystals, our DFT code's and VASP's mean charges of an element differed by 0.01 e in the median, and by about 0.3 e at most, in perchlorates, where our DFT code's match a calculation with all the electrons."}, "notes": ["Sites are numbered by element in the order of the structure's list, and are given only where an element's atoms differ by 0.05 e or more.", "A Bader charge is not an oxidation state: in a salt it's usually smaller, and in an alloy it also counts how the atoms share the space.", "Our own script averages the atoms' charges, and gives any maximum of the density on a bond between two like atoms of a non-metal or metalloid to those atoms.", "Electrons between the atoms, as in an electride, count as an atom's unless the density has a maximum there."], "caution": "The crystal's structure or ground state is in some doubt; see the notes after the results.", "values": {"mean_charges_e": {"La": 0.15, "Zr": -1.07}, "charges_of_unlike_sites_e": {"La1": -0.02, "La2": 0.18}, "mean_basin_volumes_Å3": {"La": 33.7, "Zr": 41.6}}, "structure": {"cell": {"a": 10.35}, "sites": [["La", "4a", 0, 0, 0], ["La", "24d", 0, 0.25, 0.25], ["Zr", "4b", 0.5, 0.5, 0.5]], "relaxed_in": "r²SCAN", "starting_structure": "a calculated one from the Alexandria database"}, "ground_state": {"method": "r²SCAN", "program": "our DFT code", "energy_above_hull_meV_per_atom": 101, "magnetic_order": "antiferromagnetic"}, "notes_on_the_results": {"notes": ["The remaining notes are on the crystal's structure and ground state.", "Only some starts reach its moments, and DFT often gives such a metal moments that the real one lacks, so this one's may not be real."]}, "run_times": {"this_property": ["Our DFT code, r²SCAN single point with Bader charges, 2 runs (16 atoms, 256 k-points, spin-polarised): 2.6 to 5.6 min each on 16 vCPUs (Intel Xeon)."]}}